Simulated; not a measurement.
{"formula": "Sc3Te", "space_group": "Cmcm", "property": "electric field gradients and quadrupole couplings", "method": {"name": "r²SCAN", "program": "dft", "known_error": "In our tests on 74 crystals, none a known magnet or with a U, 83 quadrupole couplings lay typically 10% from the measured ones, but small ones can be far off, and in four salts with nearly degenerate d orbitals Fe's Mössbauer splittings were mostly 1.6 to 3 times too large."}, "notes": ["The gradients are for atoms at rest. Vzz is the tensor's principal value of largest size. A coupling is the size of eQVzz/h, for the isotope's tabulated quadrupole moment Q (Stone, IAEA, INDC(NDS)-0833, 2021). A site's number counts its element's sites in the structure's order.", "Spin–orbit coupling is left out, which can move the gradients at and beside Te. In our tests it moved some heavy elements' by next to nothing, and Bi's in Bi₂Se₃ by over half.", "The gradients are those of the magnetic state, whose order, uneven filling of the orbitals or slight distortion can give a site a gradient or an asymmetry that the structure's symmetry forbids. Where it makes a site's atoms differ, the largest is given. An NQR line leaves out the hyperfine field of that order, which would split it."], "caution": "Some of these results are doubtful; see the notes after them.", "values": {"sites": {"Sc1": {"Vzz_1e21_V_per_m2": 3.06, "asymmetry": 0.25, "Vzz_axis": "along b (towards a neighbouring Te)", "isotope": "45Sc", "quadrupole_coupling_size_MHz": 16.3, "highest_NQR_line_MHz": 3.47}, "Sc2": {"Vzz_1e21_V_per_m2": 0.85, "asymmetry": 0.4, "Vzz_axis": "at 44° to its shortest bond (to Te)", "isotope": "45Sc", "quadrupole_coupling_size_MHz": 4.51, "highest_NQR_line_MHz": 0.951}, "Te": {"Vzz_1e21_V_per_m2": -9.51, "asymmetry": 0.54}}}, "structure": {"cell": {"a": 3.765, "b": 11.273, "c": 8.951}, "sites": [["Sc", "4c", 0, 0.055, 0.25], ["Sc", "8f", 0, 0.3661, 0.0369], ["Te", "4c", 0, 0.7651, 0.25]], "relaxed_in": "r²SCAN", "starting_structure": "a calculated one from the Alexandria database"}, "ground_state": {"method": "r²SCAN", "program": "dft", "energy_above_hull_meV_per_atom": 20, "magnetic_order": "ferromagnetic", "kind_of_order_is_decided_in_this_method": false}, "notes_on_the_results": {"notes": ["At Te, a coarser mesh of k-points may change the gradient by up to a quarter, or by 0.04 × 10²¹ V/m² where it is small.", "The remaining notes are on the crystal's structure and ground state.", "The magnetic order is undecided, since the lowest states are too close to rank with confidence. DFT often gives a metal weak moments that the real one lacks, so this one's may not be real."]}, "run_times": {"this_property": ["r²SCAN single point with electric field gradients, 2 runs (8 atoms, spin-polarised): 31 s (960 k-points) and 90 s (2,160 k-points) on 16 vCPUs (AMD EPYC)."]}}